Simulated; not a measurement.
{"formula": "GaAlTe2", "space_group": "P-6m2", "property": "large polarons", "method": {"name": "r²SCAN+rVV10, by Fröhlich's model and Feynman's solution of it, from the band masses, the Born charges and the vibrations at Γ, with the response to a field in r²SCAN", "program": "dft", "known_error": "In our tests on six simple semiconductors and halides, the electrons' coupling lay within 20% of the value that follows from measurements in five (listed by Devreese, arXiv:cond-mat/0004497) and was half of it in CuCl (whose measured phonon we took from memory), and holes, edges of d or f bands and compounds of Pb, Bi or Po weren't tested."}, "notes": ["Spin–orbit coupling is left out. Where an edge is made of the levels of Te, other than s levels, it can change that carrier's mass severalfold, and the other values change with the mass.", "Masses are in electron masses, at the polar phonons' energy from each band edge, and α is the Fröhlich coupling. The model leaves out short-range forces, which can trap a carrier whatever its α.", "The remaining notes are on the crystal's structure and ground state.", "Without spin–orbit coupling, a narrow gap in r²SCAN+rVV10 of a compound of Sb, Te, Hg or Tl can be too wide as well as too narrow."], "caution": "Some of these results are doubtful; see the notes after them.", "structure": {"cell": {"a": 4.076, "c": 17.142}, "sites": [["Ga", "2g", 0, 0, 0.0708], ["Al", "2h", "1/3", "2/3", 0.4253], ["Te", "2g", 0, 0, 0.3513], ["Te", "2i", "2/3", "1/3", 0.144]], "relaxed_in": "r²SCAN+rVV10", "starting_structure": "a calculated one, made by putting other elements into a structure from the Materials Project or the Crystallography Open Database and relaxing it with the learned potential PET-OMat"}, "values": {"electron_frohlich_coupling": 0.284, "electron_polaron_binding_meV": 8.4, "electron_polaron_mass_m_e": 0.42, "hole_frohlich_coupling": 0.311, "hole_polaron_binding_meV": 9.2, "hole_polaron_mass_m_e": 0.34, "mean_longitudinal_polar_phonon_meV": 29}, "ground_state": {"method": "r²SCAN+rVV10", "program": "dft", "energy_above_hull_meV_per_atom": 14, "magnetic_order": "none"}, "notes_on_the_results": {"notes": ["ε∞ is 7.79 and ε₀ is 9.35, and 1/ε∞ − 1/ε₀, as a mean over directions, is 0.0203. The longitudinal polar modes that screen most lie between 23 and 35 meV.", "Electrons, at L: the conductivity mass is 0.40, and α uses ⟨√m⟩² = 0.45. Summed over the polar modes, α is 0.28, and with a mean phonon of 29 meV the length √(ħ/2mω) is 16.9 Å. The polaron is bound by 8.4 meV, and its mass is 0.42. With the band's anisotropy, the coupling is taken to add to the polaron's mass as α = 0.34 would in a round band. By direction and band, the masses run from about 0.22 to 0.99 or more, so one mass stands for them only roughly.", "Holes, at Γ: the conductivity mass is 0.32, and α uses ⟨√m⟩² = 0.45. Summed over the polar modes, α is 0.31, and with a mean phonon of 30 meV the length √(ħ/2mω) is 17.0 Å. The polaron is bound by 9.2 meV, and its mass is 0.34. With the band's anisotropy, the coupling is taken to add to the polaron's mass as α = 0.42 would in a round band. By direction and band, the masses run from about 0.12 to 1.1 or more, so one mass stands for them only roughly.", "The lowest vibration at Γ, at 18 cm⁻¹, is too near zero to tell whether the crystal would distort.", "With so narrow a calculated gap, ε∞ and a light band's mass can be far off, and the polarons' values with them.", "The remaining notes are on the crystal's structure and ground state.", "The crystal lies 14 meV per atom above another structure of this formula, one from our own calculations in space group Cm."]}, "run_times": {"this_property": ["r²SCAN+rVV10 finite-difference Γ-point phonons with their ground state (8 atoms, 128 k-points): 2.3 min on 4 vCPUs (Intel Xeon 6975P-C).", "r²SCAN DFPT permittivity and Born charges with their ground state (8 atoms, 128 k-points, 363-point k-mesh for the density and further k-points of its own for the field's response): 68 s on 4 vCPUs (Intel Xeon 6975P-C).", "r²SCAN+rVV10 single point with band energies, 2 runs (8 atoms, 128 k-points): 13 s (bands at 42 k-points) and 15 s (bands at 49 k-points) on 4 vCPUs (AMD EPYC).", "Together these used 16 vCPU-minutes."]}}